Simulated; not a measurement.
{"formula": "V2Ni9Zn", "space_group": "P4/mmm", "property": "relaxed structure and formation energy", "method": {"name": "r²SCAN", "program": "dft", "known_error": "On alloys and other crystals with few anions or none in our tests, it missed measured formation enthalpies by 0.05 eV per atom and volumes by 1.5% on average. Its competing phases and elements may have used any of our builds. Put on one zero, their energies agreed within 0.13 meV per atom in nine of ten, but about one magnetic run in fifty ended in another state."}, "notes": ["A learned potential took the relaxation's first steps, and DFT finished it. No distortion of lower symmetry was looked for, except any that an order of spins or orbitals brings, so the crystal may be unstable against one.", "The hull is built from a list of measured and predicted phases of these elements, in the same method. Most of those were relaxed by a learned potential and then loosely by DFT, which in a few left the potential's cell as it was.", "In our tests the cohesive energies of 22 transition metals missed by 0.4 eV per atom on average, and a compound carries its elements' errors in proportion.", "The states at the Fermi level are averaged over about 0.1 eV.", "A label such as Ni1 counts that element's sites, in the structure's order.", "The formation energy is relative to bcc V, ferromagnetic fcc Ni and hcp Zn.", "Our list of phases has no other structure of this formula, so none was compared."], "values": {"formation_energy_eV_per_atom": -0.207, "energy_above_hull_meV_per_atom": 4, "cohesive_energy_eV_per_atom": 4.6, "band_gap_eV": 0.0, "states_at_fermi_level_per_eV_per_atom": 0.21, "unenhanced_sommerfeld_coefficient_mJ_per_K2_per_mol_of_atoms": 0.5, "density_g_per_cm3": 8.85, "volume_Å3_per_atom": 10.88, "magnetic_order": "none", "dimensions_of_bonding": 3, "is_polar": false, "nearest_neighbours_Å": {"V–Ni": 2.41, "Ni–Ni": 2.46, "Ni–Zn": 2.49}, "neighbours": {"V": "12 Ni (4 at 2.41, 4 at 2.49 and 4 at 2.53 Å) [cuboctahedron]", "Ni1": "4 Zn at 2.49 Å and 8 Ni at 2.52 Å [cuboctahedron]", "Ni2": "8 Ni (4 at 2.46 and 4 at 2.49 Å) and 4 V at 2.53 Å [cuboctahedron]", "Ni3": "8 Ni (4 at 2.46 and 4 at 2.47 Å) and 4 V at 2.49 Å [cuboctahedron]", "Ni4": "2 V at 2.41 Å, 8 Ni (2 at 2.47, 4 at 2.49 and 2 at 2.52 Å) and 2 Zn at 2.52 Å [cuboctahedron]", "Zn": "12 Ni (4 at 2.49 and 8 at 2.52 Å) [cuboctahedron]"}, "shortest_distances_of_other_pairs_Å": {"V–Zn": 3.45, "V–V": 3.52, "Zn–Zn": 3.52}, "lowest_mixture_of_other_formulas": [{"formula": "VNi6Zn", "space_group": "P4/mmm", "share_of_atoms": 0.667, "formation_energy_eV_per_atom": -0.205, "structure_is_from": "Alexandria"}, {"formula": "VNi3", "space_group": "I4/mmm", "share_of_atoms": 0.333, "formation_energy_eV_per_atom": -0.223, "structure_is_from": "the Materials Project"}], "energy_above_that_mixture_meV_per_atom": 4}, "structure": {"cell": {"a": 3.521, "c": 10.528}, "sites": [["V", "2g", 0, 0, 0.3278], ["Ni", "1c", 0.5, 0.5, 0], ["Ni", "2e", 0, 0.5, 0.5], ["Ni", "2h", 0.5, 0.5, 0.3362], ["Ni", "4i", 0, 0.5, 0.1719], ["Zn", "1a", 0, 0, 0]], "relaxed_in": "r²SCAN", "before_relaxation": {"source": "a calculated one from the Alexandria database", "space_group": "P4/mmm", "cell": {"a": 3.56, "c": 10.683}, "sites": [["V", "2g", 0, 0, 0.3284], ["Ni", "1c", 0.5, 0.5, 0], ["Ni", "2e", 0, 0.5, 0.5], ["Ni", "2h", 0.5, 0.5, 0.3364], ["Ni", "4i", 0, 0.5, 0.1727], ["Zn", "1a", 0, 0, 0]]}}, "notes_on_the_results": {"notes": ["The relaxed crystal is itself among the listed phases, one from Alexandria.", "No lower state came from starting with parallel or opposed spins."]}, "run_times": {"relaxation_and_ground_state": ["The learned potential PET-OMat, first guess at the structure, which DFT may not use (12 atoms): 8 s on 4 vCPUs (AMD EPYC).", "r²SCAN single point, 8 runs (12 atoms): from 10 s (384 k-points, light settings) to 25 s (324 k-points, spin-polarised, light settings) on 4 vCPUs (AMD EPYC), summing to 2.4 min.", "r²SCAN single point, 4 runs (24 atoms, spin-polarised, light settings): from 16 s (162 k-points) to 27 s (192 k-points) on 16 vCPUs (AMD EPYC), summing to 79 s.", "r²SCAN relaxation (12 atoms, 288 k-points, 6 steps): 12 s on 16 vCPUs (AMD EPYC).", "r²SCAN single point with band energies (12 atoms, 324 k-points, bands at 164 k-points): 8 s on 16 vCPUs (AMD EPYC).", "Together these used 36 vCPU-minutes."]}}